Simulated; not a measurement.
{"formula": "CaRh2", "space_group": "Fd-3m", "property": "shifts of the vibrations at Γ with pressure", "method": {"name": "harmonic modes at Γ, from force constants by perturbation theory in r²SCAN, in cells with 2% less and more volume, with the shape and atoms relaxed", "program": "The DFT code, with our own scripts for the modes and their slopes", "known_error": "In our only test on a metal, Sb, the slope was nearly twice the measured one, while in 14 insulators without moments, half of 62 measured slopes, all under 10 cm⁻¹ per GPa, were met within 0.4."}, "notes": ["A Grüneisen parameter is −d ln ν/d ln V, and a slope is that times the frequency over the bulk modulus, both at zero pressure and 0 K.", "In our tests, two codes' Grüneisen parameters differed by up to 0.15 for lines above 170 cm⁻¹, and mostly by up to 0.4 for those from 90 to 150, and none under 90 was compared. For a line near 90 cm⁻¹ that pressure softens fast, they were −5.9 and −4.4.", "In our tests on 20 non-magnetic metals in r²SCAN, 1.5 times the k-points along each axis changed the highest line's Grüneisen parameter by 3% or less in 18, and by 10 and 14% in the other two.", "The k-points can move a metal's low modes far: in our tests a denser mesh raised one by half in one metal, and made a large imaginary one real in another.", "The remaining notes are on the crystal's structure and ground state.", "A real form can lie above another if it is made at high pressure or temperature. DFT can also misrank two forms, as r²SCAN puts rutile above anatase, and hcp Co above bcc."], "caution": "Some of these results are doubtful; see the notes after them.", "structure": {"origin_choice": 2, "cell": {"a": 7.502}, "sites": [["Ca", "8a", 0.125, 0.125, 0.125], ["Rh", "16d", 0.5, 0.5, 0.5]], "relaxed_in": "r²SCAN", "starting_structure": "a calculated one from the Materials Project"}, "values": {"highest_mode_slope_cm-1_per_GPa": 5.1, "highest_mode_gruneisen_parameter": 2.67, "least_gruneisen_parameter_of_modes_from_50_cm-1": -0.4, "modes": [{"frequency_cm-1": 92, "symmetry": "Eu", "allowed_in": "neither Raman nor infrared", "gruneisen_parameter": 4.7, "slope_cm-1_per_GPa": 3.2, "kinetic_energy_and_motion": "Rh 100%"}, {"frequency_cm-1": 97, "symmetry": "T2u", "allowed_in": "neither Raman nor infrared", "gruneisen_parameter": -0.4, "slope_cm-1_per_GPa": -0.3, "kinetic_energy_and_motion": "Rh 100%"}, {"frequency_cm-1": 115, "symmetry": "T1u", "allowed_in": "infrared", "gruneisen_parameter": 4.3, "slope_cm-1_per_GPa": 3.7, "kinetic_energy_and_motion": "Rh 78%, Ca 22%"}, {"frequency_cm-1": 188, "symmetry": "T1u", "allowed_in": "infrared", "gruneisen_parameter": 2.35, "slope_cm-1_per_GPa": 3.2, "kinetic_energy_and_motion": "Ca 62%, Rh 38%"}, {"frequency_cm-1": 224, "symmetry": "T2g", "allowed_in": "Raman", "gruneisen_parameter": 1.17, "slope_cm-1_per_GPa": 1.9, "kinetic_energy_and_motion": "Ca 100%"}, {"frequency_cm-1": 259, "symmetry": "A2u", "allowed_in": "neither Raman nor infrared", "gruneisen_parameter": 2.67, "slope_cm-1_per_GPa": 5.1, "kinetic_energy_and_motion": "Rh 100%"}], "bulk_modulus_GPa": 137}, "ground_state": {"method": "r²SCAN", "program": "dft", "energy_above_hull_meV_per_atom": 7, "magnetic_order": "none"}, "notes_on_the_results": {"notes": ["If it's really a metal, free electrons largely hide the infrared lines.", "A separate calculation of its harmonic spectrum, by frozen waves, found no imaginary mode at its own wavevectors.", "The remaining notes are on the crystal's structure and ground state.", "The crystal lies 7 meV per atom above another structure of this formula, one built by analogy with a form of Ca₂RhAl₃, in space group P6_3/mmc."]}, "run_times": {"this_property": ["r²SCAN relaxation in a fixed cell, 3 runs (6 atoms, 1,024 k-points, 1 step): 13 to 15 s each on 4 vCPUs (Intel Xeon), summing to 42 s.", "r²SCAN DFPT Γ-point phonons with their ground state, 3 runs (6 atoms, 1,024 k-points): 3.5 to 4.5 min each on 16 vCPUs (Intel Xeon), summing to 12 min.", "Together these used 3.3 vCPU-hours."]}}